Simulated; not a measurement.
{"formula": "Rb3Mo2Br9", "space_group": "P6_3/mmc", "property": "phonon spectrum", "method": {"name": "harmonic phonons by finite displacements in r²SCAN+U+rVV10", "program": "The DFT code for the forces and phonopy 4.13 for the interpolation, with our own scripts for the force constants and sums", "known_error": "In our tests of r²SCAN on magnetic insulators, mostly with a U, the highest optical frequency at Γ, without any longitudinal shift, was typically 1% from the measured one and at worst 35% (17 crystals), and the entropy, which lacks the spins' part, up to 22% too low (4)."}, "notes": ["The force constants are from frozen waves at 6 distinct wavevectors, on a superlattice that is at least 14 Å across.", "Its magnetic state has less symmetry than its space group, as has any distortion that comes with it, which can split modes, and where it makes two kinds of one named point, the softer is listed.", "The LO–TO splitting is from Born charges and ε∞ found by perturbation theory with PBEsol+U, on the crystal as relaxed in PBEsol+U, with a U of 4.38 eV on Mo, so the longitudinal modes and the highest frequency are less sure than the rest.", "The optical frequencies at Γ are without the shift of the longitudinal modes.", "The sums over the modes are given whether or not the crystal survives to each temperature, and leave out anharmonicity, thermal expansion and the spins' part.", "An instability between the calculated wavevectors could be missed, as could a weak one to a uniform strain.", "The Debye temperature is that of a Debye spectrum with the same mean frequency, and can lie far from the usual one, which rests on the sound waves.", "The dispersion's lines are in the reciprocal axes of the conventional cell, and run from Γ up to the wave that doubles the primitive cell. A point with * is interpolated, which is least sure for the lowest branches, and can make a real mode imaginary. At ζ = 0 the longitudinal modes have their shift for that direction. The moments make some equivalent directions unlike. Each line is only one of those, and its indices don't say which.", "The remaining notes are on the crystal's structure and ground state.", "r²SCAN+U+rVV10 can choose the wrong magnetic order, or give one to a crystal that really has none."], "caution": "Some of these results are doubtful; see the notes after them.", "structure": {"cell": {"a": 7.42, "c": 18.756}, "sites": [["Rb", "2b", 0, 0, 0.25], ["Rb", "4f", "1/3", "2/3", 0.0668], ["Mo", "4f", "1/3", "2/3", 0.6622], ["Br", "6h", 0.5013, 1.0026, 0.25], ["Br", "12k", 0.1677, 0.3354, 0.5868]], "relaxed_in": "r²SCAN+U+rVV10 (U = 2.7 eV on Mo)", "starting_structure": "a measured one from the Crystallography Open Database"}, "values": {"has_imaginary_modes": null, "highest_frequency_cm-1": 260, "optical_frequencies_at_gamma_cm-1": [12, 12, 14, 22, 22, 23, 24, 28, 35, 41, 41, 43, 45, 45, 46, 49, 49, 50, 50, 50, 51, 52, 53, 53, 55, 56, 56, 59, 59, 60, 60, 63, 63, 74, 75, 80, 80, 81, 84, 84, 85, 90, 90, 94, 94, 102, 103, 104, 104, 105, 105, 105, 106, 106, 107, 115, 116, 132, 132, 132, 132, 162, 162, 163, 163, 166, 170, 185, 186, 229, 229, 234, 234, 234, 243, 244, 248, 248, 251, 254, 254], "highest_longitudinal_frequency_at_gamma_cm-1": 258, "frequencies_at_zone_boundary_cm-1": {"A": [6, 6, 6, 6, 21, 21, 22, 22, 24, 24, 24, 24, 42, 42, 43, 43, 48, 48, 48, 48, 49, 49, 50, 50, 56, 56, 56, 56, 56, 56, 61, 61, 61, 61, 65, 65, 74, 74, 82, 82, 82, 82, 84, 84, 92, 92, 92, 92, 103, 103, 103, 103, 105, 105, 106, 106, 108, 108, 116, 116, 132, 132, 132, 132, 162, 162, 162, 162, 169, 169, 185, 185, 231, 231, 231, 231, 246, 246, 246, 246, 251, 251, 254, 254], "M": [18, 22, 26, 30, 31, 35, 35, 38, 40, 41, 42, 45, 46, 46, 47, 50, 51, 52, 52, 53, 55, 56, 56, 56, 56, 58, 60, 61, 61, 62, 63, 63, 64, 65, 67, 71, 75, 76, 76, 80, 81, 81, 82, 84, 84, 86, 91, 92, 99, 99, 100, 100, 100, 101, 103, 104, 104, 108, 109, 110, 132, 133, 135, 136, 162, 163, 163, 164, 170, 172, 179, 179, 226, 228, 230, 232, 233, 242, 243, 243, 243, 246, 252, 260], "L": [23, 23, 24, 24, 33, 33, 37, 37, 40, 40, 45, 45, 47, 47, 49, 49, 52, 52, 53, 53, 54, 54, 54, 54, 57, 57, 58, 58, 61, 61, 66, 66, 66, 66, 69, 69, 74, 74, 76, 76, 83, 83, 84, 84, 85, 85, 91, 91, 99, 99, 100, 100, 101, 101, 103, 103, 106, 106, 110, 110, 132, 132, 135, 135, 162, 162, 164, 164, 171, 171, 179, 179, 228, 228, 230, 230, 237, 237, 243, 243, 244, 244, 257, 257]}, "dispersion_cm-1": {"(ζ, 0, 0)": {"ζ = 0": [0, 0, 0, 12, 12, 14, 22, 22, 23, 24, 28, 35, 41, 43, 43, 45, 45, 46, 49, 49, 50, 50, 50, 51, 52, 53, 53, 55, 57, 59, 59, 60, 60, 62, 63, 73, 74, 75, 80, 80, 81, 84, 84, 85, 90, 90, 94, 94, 102, 103, 104, 104, 105, 105, 105, 106, 106, 107, 115, 116, 132, 132, 132, 132, 162, 162, 163, 163, 166, 170, 185, 186, 229, 229, 233, 234, 234, 243, 244, 248, 251, 254, 254, 257], "ζ = 1/4*": [10, 18, 18, 25, 28, 30, 31, 33, 34, 35, 37, 38, 41, 45, 46, 47, 47, 48, 48, 49, 51, 51, 52, 54, 54, 55, 57, 58, 58, 60, 60, 61, 62, 62, 64, 73, 77, 78, 78, 78, 80, 81, 84, 84, 87, 91, 91, 93, 101, 102, 102, 103, 103, 103, 104, 104, 106, 107, 112, 112, 132, 133, 133, 134, 162, 163, 164, 166, 167, 167, 182, 183, 228, 229, 233, 233, 233, 243, 245, 247, 247, 248, 250, 259], "ζ = 1/2": [18, 22, 26, 30, 31, 35, 35, 38, 40, 41, 42, 45, 46, 46, 47, 50, 51, 52, 52, 53, 55, 56, 56, 56, 56, 58, 60, 61, 61, 62, 63, 63, 64, 65, 67, 71, 75, 76, 76, 80, 81, 81, 82, 84, 84, 86, 91, 92, 99, 99, 100, 100, 100, 101, 103, 104, 104, 108, 109, 110, 132, 133, 135, 136, 162, 163, 163, 164, 170, 172, 179, 179, 226, 228, 230, 232, 233, 242, 243, 243, 243, 246, 252, 260]}, "(ζ, ζ, 0)": {"ζ = 0": [0, 0, 0, 12, 12, 14, 22, 22, 23, 24, 28, 35, 41, 43, 43, 45, 45, 46, 49, 49, 50, 50, 50, 51, 52, 53, 53, 55, 57, 59, 59, 60, 60, 62, 63, 73, 74, 75, 80, 80, 81, 84, 84, 85, 90, 90, 94, 94, 102, 103, 104, 104, 105, 105, 105, 106, 106, 107, 115, 116, 132, 132, 132, 132, 162, 162, 163, 163, 166, 170, 185, 186, 229, 229, 233, 234, 234, 243, 244, 248, 251, 254, 254, 257], "ζ = 1/3*": [24, 25, 33, 37, 37, 38, 40, 42, 42, 42, 43, 43, 46, 46, 49, 49, 50, 52, 52, 52, 53, 54, 56, 58, 58, 59, 61, 61, 61, 61, 61, 63, 63, 65, 65, 67, 75, 75, 78, 79, 79, 83, 83, 86, 88, 88, 88, 91, 100, 100, 101, 102, 102, 102, 102, 102, 103, 105, 106, 107, 133, 133, 135, 135, 163, 163, 163, 165, 171, 171, 177, 177, 227, 227, 231, 231, 232, 241, 242, 243, 248, 249, 249, 256], "ζ = 1/2": [18, 22, 26, 30, 31, 35, 35, 38, 40, 41, 42, 45, 46, 46, 47, 50, 51, 52, 52, 53, 55, 56, 56, 56, 56, 58, 60, 61, 61, 62, 63, 63, 64, 65, 67, 71, 75, 76, 76, 80, 81, 81, 82, 84, 84, 86, 91, 92, 99, 99, 100, 100, 100, 101, 103, 104, 104, 108, 109, 110, 132, 133, 135, 136, 162, 163, 163, 164, 170, 172, 179, 179, 226, 228, 230, 232, 233, 242, 243, 243, 243, 246, 252, 260]}, "(0, 0, ζ)": {"ζ = 0": [0, 0, 0, 12, 12, 14, 22, 22, 23, 24, 28, 35, 41, 41, 43, 45, 45, 49, 49, 49, 50, 50, 50, 51, 52, 53, 53, 55, 56, 57, 59, 59, 60, 63, 63, 73, 74, 75, 80, 80, 81, 84, 84, 85, 90, 90, 94, 94, 102, 103, 104, 104, 105, 105, 105, 106, 107, 108, 115, 116, 132, 132, 132, 132, 162, 162, 163, 163, 168, 170, 185, 186, 229, 229, 233, 234, 243, 244, 247, 248, 249, 251, 254, 254], "ζ = 1/4*": [2, 2, 10, 10, 11, 16, 23, 23, 24, 24, 26, 31, 41, 42, 44, 44, 44, 48, 48, 49, 49, 50, 50, 50, 54, 55, 55, 56, 56, 56, 60, 60, 61, 62, 62, 70, 74, 75, 81, 81, 82, 83, 83, 85, 91, 91, 94, 94, 102, 103, 103, 104, 105, 105, 105, 106, 107, 108, 115, 116, 132, 132, 132, 132, 162, 162, 163, 163, 168, 170, 185, 185, 230, 230, 233, 233, 244, 244, 247, 247, 250, 251, 254, 254], "ζ = 1/2": [6, 6, 6, 6, 21, 21, 22, 22, 24, 24, 24, 24, 42, 42, 43, 43, 48, 48, 48, 48, 49, 49, 50, 50, 56, 56, 56, 56, 56, 56, 61, 61, 61, 61, 65, 65, 74, 74, 82, 82, 82, 82, 84, 84, 92, 92, 92, 92, 103, 103, 103, 103, 105, 105, 106, 106, 108, 108, 116, 116, 132, 132, 132, 132, 162, 162, 162, 162, 169, 169, 185, 185, 231, 231, 231, 231, 246, 246, 246, 246, 251, 251, 254, 254]}}, "density_of_states": {"bin_width_cm-1": 20, "percent_of_modes": [2, 10, 23, 13, 11, 13, 5, 0, 8, 1, 0, 6, 8]}, "mean_frequency_cm-1": 104, "mean_frequency_by_element_cm-1": {"Rb": 54, "Mo": 177, "Br": 104}, "debye_temperature_of_the_mean_frequency_K": 199, "widest_gap_cm-1": 40, "branch_groups": [{"branches": 60, "range_cm-1": [0, 116], "kinetic_energy_percent": {"Br": 63, "Rb": 30}}, {"branches": 4, "range_cm-1": [132, 136], "kinetic_energy_percent": {"Br": 88, "Mo": 12}}, {"branches": 8, "range_cm-1": [162, 186], "kinetic_energy_percent": {"Br": 94}}, {"branches": 12, "range_cm-1": [226, 260], "kinetic_energy_percent": {"Mo": 59, "Br": 41}}], "zero_point_energy_meV_per_atom": 19.3, "vibrational_free_energy_meV_per_atom": {"50 K": 17, "100 K": 8, "200 K": -24, "298 K": -69, "600 K": -248, "1000 K": -546}, "vibrational_entropy_J_per_K_mol_atoms": {"50 K": 11.0, "100 K": 23.1, "200 K": 38.3, "298 K": 47.9, "600 K": 65.0, "1000 K": 77.7}, "isochoric_heat_capacity_J_per_K_mol_atoms": {"50 K": 14.1, "100 K": 20.2, "200 K": 23.4, "298 K": 24.2, "600 K": 24.8, "1000 K": 24.9}, "isochoric_specific_heat_at_298_K_J_per_g_K": 0.291, "mean_on_site_force_constant_N_per_m": {"Rb": 16, "Mo": 216, "Br": 68}, "rms_displacement_along_one_axis_at_298_K_Å": null, "rms_displacement_along_one_axis_at_0_K_Å": null, "rms_displacement_by_axis_at_298_K_Å": null}, "ground_state": {"method": "r²SCAN+U+rVV10", "program": "dft", "energy_above_hull_meV_per_atom": 0, "magnetic_order": "antiferromagnetic"}, "notes_on_the_results": {"notes": ["The mode of 6 cm⁻¹ at A is within the calculation's noise of zero, and so might be imaginary.", "The zone's boundary is listed only where a wave doubles the cell. The softest mode there has 64% of its kinetic energy on Br, 23% on Rb and 13% on Mo, and moves the atoms mostly perpendicular to c.", "A mode at Γ or on the zone's boundary is too soft, beside the calculation's noise, to be sure of its frequency or that it's real, so the displacements are unsettled and may be far off, and the sums at 50 to 200 K are less sure than the rest.", "The forces are those of its calculated antiferromagnetic order at 0 K.", "The remaining notes are on the crystal's structure and ground state.", "A U works against bonds between atoms of Mo or W, and favours moments in their place. In this crystal, atoms of Mo or W have moments, and their polyhedra share edges or faces. Not all such neighbours really bond. But if these do, their moments, their couplings and the gap may be false, and a form with shorter bonds may be more stable.", "The gap in r²SCAN+U+rVV10 may be too narrow, but a U on Mo or W can also open a gap in a crystal that is really a metal."]}, "run_times": {"this_property": ["r²SCAN+U+rVV10 single point, 110 runs (spin-polarised): from 47 s (56 atoms, 16 k-points) to 4.8 min (112 atoms, 8 k-points) on 16 vCPUs, summing to 5.1 h.", "PBEsol+U single point, 2 runs (56 atoms, spin-polarised): 19 s (6 k-points) and 64 s (30 k-points) on 16 vCPUs (Intel Xeon).", "PBEsol+U relaxation (56 atoms, 6 k-points, spin-polarised, 6 steps): 31 s on 16 vCPUs (Intel Xeon).", "PBEsol+U single point with band energies, 2 runs (56 atoms, 30 k-points, bands at 29 k-points, spin-polarised): 98 s to 2.4 min each on 16 vCPUs (Intel Xeon).", "PBEsol+U DFPT permittivity and Born charges with their ground state (56 atoms, 12 k-points, further k-points of its own for the field's response, spin-polarised): 3.6 min on 16 vCPUs (Intel Xeon).", "phonopy, phonon spectrum and thermal properties from given force constants (28 atoms): 4 s on 4 vCPUs (AMD EPYC).", "phonopy, phonon density of states from given force constants (28 atoms): 2 s on 4 vCPUs (AMD EPYC).", "phonopy, phonon dispersion from given force constants (28 atoms): 2 s on 4 vCPUs (AMD EPYC).", "Together these used 84 vCPU-hours."]}}